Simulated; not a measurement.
{"formula": "Ra2SrSe3", "space_group": "P-3m1", "property": "point defect", "of": {"defect": "Ra on Sr's site"}, "method": {"name": "r²SCAN+rVV10 supercell at one k-point, searched from several starting structures in PBEsol, corrected for its size, and set against HSE06's band edges", "program": "VASP 6.6.1, with our DFT code for the band edges and the permittivity, and pydefect 0.10.1 for the correction", "known_error": "This sort of defect wasn't checked systematically, but donors' levels deeper than 0.1 eV were 0.4 eV from measured ones on average, and anion vacancies' 0.6 eV; formation energies were 0.5 eV off for Schottky and Frenkel pairs, nearly all in halides, and a like calculation of neutral oxygen vacancies was 0.8 eV off."}, "notes": ["Charges from +2 to −2 were calculated, in a supercell of 54 atoms whose images lie 14.0 Å apart. There, at one mean-value k-point, away from Γ, VASP relaxed 16 defect structures with PBEsol, and then, with r²SCAN+rVV10, the best at each charge that the defect held. A relaxation stops, often at its first step in the second functional, once it is predicted to gain under 4 meV more in the first or 8 meV in the second, and that gain is counted. One that runs out of steps may have up to 50 meV left. The size correction (after Kumagai and Oba) uses a static permittivity of 11.4 to 11.6 by axis.", "An electron that might trap itself beside it wasn't sought. Only the nearest neighbours are listed, so longer bonds may be left out. HSE06 often makes so wide a gap too narrow, by a few tenths of an eV or, in the widest, by over 2 eV, so levels may lie further from one edge or both than is given, and one just inside the true gap may be missed. The edges' error also passes into the formation energies of charged states, and of those with a shallow or localised carrier.", "The remaining notes are on the crystal's structure and ground state.", "Nearly all the compounds of Ra from which the hull is built are copies of like elements' compounds, so a missing competing phase is likelier than usual.", "The gap in r²SCAN+rVV10 is typically 20 to 30% too narrow, by our tests.", "With spin–orbit coupling a gap in r²SCAN+rVV10 is usually too narrow, so it needn't be nearer the real one than the gap without."], "structure": {"cell": {"a": 4.67, "c": 11.512}, "sites": [["Ra", "2d", "1/3", "2/3", 0.3243], ["Sr", "1a", 0, 0, 0], ["Se", "1b", 0, 0, 0.5], ["Se", "2d", "1/3", "2/3", 0.8514]], "relaxed_in": "r²SCAN+rVV10", "starting_structure": "a guess, made by putting other elements into another crystal's structure, with its cell estimated from like compounds, by learned potentials and a fit to DFT's volumes"}, "values": {"host_band_gap_eV": 2.96, "stable_charges": [0], "transition_levels": [], "formation_energy_with_fermi_level_at_valence_band_top_eV": {"+2": 0.89, "0": 0.04}, "formation_energy_with_fermi_level_in_mid_gap_eV": 0.04, "growth_for_these_energies": {"favours_the_defect": "most", "chemical_potentials_from_elements_at_0_K_eV": {"Ra": 0.0, "Sr": -0.27}, "in_equilibrium_with": ["the phases into which the crystal would decompose, in its place", "solid RaSe (structure by analogy)", "solid SrSe from the Materials Project"]}}, "ground_state": {"method": "r²SCAN+rVV10", "program": "our DFT code", "energy_above_hull_meV_per_atom": 22, "magnetic_order": "none"}, "notes_on_the_results": {"notes": ["Aligned by the mean electrostatic potential, HSE06's valence-band top lies 0.33 eV below r²SCAN+rVV10's, and its conduction-band bottom 0.17 eV above r²SCAN+rVV10's, whose gap is 2.46 eV with the supercell's settings. These values leave out spin–orbit coupling, which narrows the ground state's gap by 0.14 eV. Unless it is said below, a deep level stays put while those edges move, so its depth changes by that edge's shift.", "The defect is neutral at every Fermi level, with no level in the gap. No positive state was found to be stable in the gap (though the crossing (+2/0) lies only 0.42 eV inside the valence band).", "At a charge of 0, it has 6 Se at 3.31 Å, where Sr had 6 Se at 3.19 Å.", "These energies put the crystal 22 meV per atom above its competing phases of other formulas, which is within the functional's error, so it is taken as level with them, which narrows the chemical potentials' range or fixes them."]}, "run_times": {"this_property": ["Our DFT code, r²SCAN single point, 2 runs (6 atoms): 9 s (50 k-points) and 15 s (243 k-points) on 4 vCPUs (Intel Xeon).", "Our DFT code, r²SCAN single point with band energies, 3 runs (6 atoms): from 8 s (72 k-points, bands at 4 k-points) to 17 s (50 k-points, bands at 52 k-points) on 4 vCPUs (Intel Xeon), summing to 38 s.", "Our DFT code, HSE06 single point with band energies (6 atoms, 50 k-points, bands at 1 k-point): 1.7 min on 16 vCPUs (Intel Xeon).", "Our DFT code, r²SCAN DFPT Γ-point phonons, permittivity and Born charges with their ground state (6 atoms, 72 k-points, 72-point k-mesh for the field's response in a reduced basis, 400-point k-mesh for the sum of the electric susceptibility): 3.1 min on 16 vCPUs (Intel Xeon).", "pydefect, finite-size charge corrections, 14 runs: 2 to 3 s each on 4 vCPUs (AMD EPYC), summing to 37 s.", "Its runs, timed or not, include those on the perfect crystal, and any on an element, but not those behind its hull of competing phases."]}}